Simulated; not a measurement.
{"formula": "WMo2Te2Se4", "space_group": "P3m1", "property": "infrared spectrum", "method": {"name": "r²SCAN+rVV10, from the harmonic vibrations at Γ and the Born charges, with the response to a field in r²SCAN", "program": "dft", "known_error": "In our tests of r²SCAN on 200 measured infrared and Raman lines of 41 crystals, half of the frequencies were within 1.6% and nine in ten within 7%, soft ones worst, but no intensity was compared with a measurement."}, "notes": ["By symmetry, the optical modes are 8A1 + 8E, seen in both Raman and infrared spectra.", "Only a few kinds of bond are examined in naming a mode's motion, so it may also stretch others.", "The lines are at their harmonic, transverse frequencies. Stability away from Γ wasn't calculated. Intensities are areas, averaged over directions and for a mole of the formula as it's written. A relative one has the largest as 100. Brackets give the direction of the field that is absorbed. Only the main shares of the kinetic energy are given.", "The values leave out spin–orbit coupling.", "The remaining notes are on the crystal's structure and ground state.", "Without spin–orbit coupling, a narrow gap in r²SCAN+rVV10 of a compound of Sb, Te, Hg or Tl can be too wide as well as too narrow."], "caution": "Some of these results are doubtful; see the notes after them.", "values": {"infrared_active_lines": 16, "strongest_line_cm-1": 242, "its_intensity_km_per_mol": 306, "total_intensity_km_per_mol": 415, "highest_polar_longitudinal_frequency_cm-1": 347, "lines": [{"frequency_cm-1": 6, "symmetry": "E (⊥ c)", "relative_intensity": 0, "raman_active": true, "kinetic_energy": "Se 54%, W 26%, Mo 19%"}, {"frequency_cm-1": 20, "symmetry": "E (⊥ c)", "relative_intensity": 0, "raman_active": true, "kinetic_energy": "Te 45%, Mo 25%, Se 21%"}, {"frequency_cm-1": 30, "symmetry": "A1 (∥ c)", "relative_intensity": 0, "raman_active": true, "kinetic_energy": "Se 41%, W 35%"}, {"frequency_cm-1": 34, "symmetry": "A1 (∥ c)", "relative_intensity": 0, "raman_active": true, "kinetic_energy": "Se 33%, Te 33%, Mo 33%"}, {"frequency_cm-1": 120, "symmetry": "E (⊥ c)", "relative_intensity": 0, "raman_active": true, "kinetic_energy": "Te 100%"}, {"frequency_cm-1": 165, "symmetry": "E (⊥ c)", "relative_intensity": 0, "raman_active": true, "kinetic_energy": "Se 100%"}, {"frequency_cm-1": 171, "symmetry": "E (⊥ c)", "relative_intensity": 0, "raman_active": true, "kinetic_energy": "Se 100%", "motion": "stretches W–Se"}, {"frequency_cm-1": 177, "symmetry": "A1 (∥ c)", "relative_intensity": 0, "raman_active": true, "kinetic_energy": "Te 100%"}, {"frequency_cm-1": 241, "symmetry": "E (⊥ c)", "relative_intensity": 4, "raman_active": true, "kinetic_energy": "Se 53%, W 46%", "motion": "stretches W–Se"}, {"frequency_cm-1": 242, "symmetry": "E (⊥ c)", "relative_intensity": 100, "raman_active": true, "kinetic_energy": "Mo 72%, Te 27%"}, {"frequency_cm-1": 243, "symmetry": "A1 (∥ c)", "relative_intensity": 0, "raman_active": true, "kinetic_energy": "Se 100%", "motion": "stretches Mo–Se"}, {"frequency_cm-1": 250, "symmetry": "A1 (∥ c)", "relative_intensity": 0, "raman_active": true, "kinetic_energy": "Se 100%", "motion": "stretches W–Se"}, {"frequency_cm-1": 279, "symmetry": "E (⊥ c)", "relative_intensity": 25, "raman_active": true, "kinetic_energy": "Mo 62%, Se 38%", "motion": "stretches Mo–Se"}, {"frequency_cm-1": 296, "symmetry": "A1 (∥ c)", "relative_intensity": 3, "raman_active": true, "kinetic_energy": "Mo 72%, Te 27%"}, {"frequency_cm-1": 301, "symmetry": "A1 (∥ c)", "relative_intensity": 1, "raman_active": true, "kinetic_energy": "Se 53%, W 45%", "motion": "stretches W–Se"}, {"frequency_cm-1": 347, "symmetry": "A1 (∥ c)", "relative_intensity": 3, "raman_active": true, "kinetic_energy": "Mo 62%, Se 38%", "motion": "stretches Mo–Se"}]}, "structure": {"cell": {"a": 3.375, "c": 20.874}, "sites": [["W", "1a", 0, 0, 0], ["Mo", "1a", 0, 0, 0.3411], ["Mo", "1b", "1/3", "2/3", 0.67], ["Te", "1a", 0, 0, 0.5809], ["Te", "1a", 0, 0, 0.759], ["Se", "1b", "1/3", "2/3", 0.0785], ["Se", "1b", "1/3", "2/3", 0.2628], ["Se", "1b", "1/3", "2/3", 0.4194], ["Se", "1b", "1/3", "2/3", 0.9214]], "relaxed_in": "r²SCAN+rVV10", "starting_structure": "a calculated one from the Alexandria database"}, "ground_state": {"method": "r²SCAN+rVV10", "program": "dft", "energy_above_hull_meV_per_atom": 39, "magnetic_order": "none"}, "notes_on_the_results": {"notes": ["The Born charges, as means over directions and each element's atoms, are −0.86 for W, −1.84 for Mo, 1.20 for Te and 0.54 for Se. A line's dipole needn't follow from the mean Born charges, since their principal values run from −3.25 to −0.73 for Mo and from 0.34 to 1.62 for Te.", "The lowest vibration at Γ, at 6 cm⁻¹, is too near zero to tell whether the crystal would distort.", "In this method a strain lowers the structure's energy, so it is mechanically unstable, and these values are for it undistorted."]}, "run_times": {"this_property": ["r²SCAN+rVV10 finite-difference Γ-point phonons with their ground state (9 atoms, 242 k-points): 3.9 min on 16 vCPUs (Intel Xeon).", "r²SCAN DFPT permittivity and Born charges with their ground state (9 atoms, 242 k-points, further k-points of its own for the field's response): 35 s on 16 vCPUs (AMD EPYC).", "Together these used 72 vCPU-minutes."]}}